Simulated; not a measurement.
{"reaction": "[TaO(OH)₃(H₂O)₂] + NH₃ ⇌ [TaO(NH₃)(OH)₃(H₂O)] + H₂O", "what": "Exchange of hydroxide, oxide or water for NH₃, to give Ta(V) with 1 × ammonia, at a net charge of 0", "ligand": {"name": "ammonia", "as_a_neutral_molecule": "NH₃", "SMILES_without_its_movable_protons,_and_with_its_donors_numbered": "[NH3:1]"}, "about": "An equilibrium in water at 25 °C and infinite dilution, of the sort that decides what wet etches, cleans and polishes dissolve and keep in solution. A complex here has one central atom, and is given in its lowest form found, with whatever number of bound waters that has. Ions and ligands are crossed to fill series, so many of these species would really precipitate, polymerise or react further, or form too slowly to be seen, and none of that is considered.", "series": ["Exchange of hydroxide, oxide or water for NH₃, to give M(V) with 1 × ammonia, at a net charge of 0", "Exchange of hydroxide, oxide or water for L, with a charge of 0, to give Ta(V) with 1 × L, at a net charge of 0", "Exchange of hydroxide, oxide or water for NH₃, to give Ta(V) with n × ammonia, at a net charge of 0", "Exchange of hydroxide, oxide or water for NH₃, to give Ta(V) with 1 × ammonia, at a net charge of q"], "method": {"solvent": "There are two models of the water, both inside a continuum. The fuller one gives each solute 12 explicit outer waters, beyond any that are bound to its centre. The other has no outer waters. The continuum has no hydrogen bonds, and hydrates small or highly charged ions too weakly, so without outer waters a reaction that neutralises charge is often too favourable by many powers of ten.", "structures": "The learned potential OrbMol-v2, with a cheap continuum and corrections from DFT, searched the number of bound waters, the donors, the protons' places, the shape and the conformation. The lowest forms were then relaxed in B3LYP-D4 by PySCF, in C-PCM water with SMD's radii, with def2-SVP on H to F, def2-TZVP on heavier atoms (less the main groups' f functions), and diffuse functions on N, chalcogens and halogens. They were ranked by their free energy in ωB97M-V, the main method, less 8 kJ/mol for each bound water, which is our estimate of its gain from outer waters. The lowest was given outer waters, as were any close second and any likely form with one or two more bound waters, which may last only among outer ones. The lowest of those was then taken, by that method and the potential's vibrations, or by DFT's own where those were in doubt. It's used in every method. The model with no outer waters uses the form from which that cluster was begun, which needn't be its own lowest. Except under its clusters, a species is described below as it is with no outer waters.", "outer_waters": "The learned potential searched about 250 arrangements of the outer waters on that form, and B3LYP-D4 relaxed the whole of the likeliest cluster in which the solute keeps its protons and ligands. Its vibrations are from one-sided differences of DFT's forces, less the potential's estimate of their anharmonic error. A solute X has the chemical potential of X(H₂O)₁₂, less that of (H₂O)₁₂ at a twelfth of the liquid's concentration. One minimum so stands for the liquid's many arrangements. Bound waters may come off as it relaxes, which leaves more than 12 outer ones, and those further ones are subtracted at water's own chemical potential. The solute's conformation isn't searched again among the waters, so it may keep an inner hydrogen bond that they would really open. A free ligand, or an ion with only water's ligands, usually has the mean of two or three independent searches. Any CCSD(T) value with outer waters is ωB97M-V's, plus what CCSD(T) changes in the reaction without them, in which each proton is for this counted as H₃O⁺ less H₂O. There is none if a species has another form among the waters.", "free_energies": "All methods share the terms for nuclear motion: a rigid rotor with B3LYP-D4's unscaled harmonic vibrations, from differences of its forces, with Grimme's free-rotor entropy for modes under about 100 cm⁻¹. Small imaginary wavenumbers, which waters' nearly free turns often give, count as real. The terms include the spin's multiplicity and the symmetry number, which for a complex and its clusters is that of its donors on the nearest ideal polyhedron, halved if it's chiral and its ligand isn't. A linear complex has the whole molecule's, if that is larger. Other forms, conformers and orbital degeneracy aren't counted. Solutes are at 1 mol/L, and water is the pure liquid.", "stand_ins": "So it searched again, with a closed-shell element standing in for the centre, for the outer waters of [TaO(OH)₃(H₂O)₂], and for the outer waters of [TaO(NH₃)(OH)₃(H₂O)]. DFT relaxed both results with the real element, and the second was taken if it was clearly lower or a new form.", "energies": "Final energies are single points by PySCF, in the def2-TZVPD basis with density fitting, in SMD's continuum of water at 25 °C, with SMD18's radii for Br and I and at least 2 Å for each metal. Elements past Kr have def2's scalar-relativistic core potentials, and there is no other relativity, no spin–orbit coupling and no counterpoise correction. The second continuum is C-PCM, with 1.2 times the van der Waals radii (1.32 Å for H, and at least 2.4 Å for metals) and no surface tensions. The values in a vacuum are on the same structures. There most ions with two or more negative charges don't bind their last electrons, which only the basis holds in. CCSD(T) is a composite estimate of its basis limit in a vacuum, with ωB97M-V's solvation energy added: Hartree–Fock in quadruple zeta, MP2's correlation extrapolated from triple and quadruple zeta (both by PySCF), and Psi4's DLPNO-CCSD(T) less its local MP2 in triple zeta, with its normal cut-offs, but for a tight one on pairs and looser ones on triples. The bases are jun-cc-pV(n+d)Z for H, B to F and Al to Cl, cc-pwCVnZ for the d block, and aug-cc-pwCVnZ less its highest diffuse shell for the heavier p block, with core potentials from Cu on. The d block's outer cores and the heavier p block's d shells are correlated, and other cores are frozen. On 14 small reactions of ours, the local approximation was 0.014 eV (0.6% of their mean size) from canonical CCSD(T) on average, and at most 0.04 eV (3%), and bound every complex a little too weakly. The local approximation can err more for a metal's oxo ions than for other species. On seven such reactions it was within 0.04 eV of canonical CCSD(T) for four, and off by 1.0, 2.2 and 2.3 powers of ten for the rest, the last being for HMnO₄'s pKa with no outer waters, which it puts at −2.0 against the canonical −4.3 (about 50% off).", "water": "With outer waters, a water molecule's chemical potential is the step from (H₂O)₁₂ to (H₂O)₁₃, by the means of about 16 searches of each. Without them, it's that of one molecule in the continuum, at 55.34 mol/L.", "properties": "Charges, spins and Wiberg's bond orders are of ωB97M-V's orbitals in SMD, in intrinsic atomic orbitals that are built on the free atoms' Hartree–Fock orbitals. The frontier levels are that calculation's too, where the lowest empty one is often a diffuse state, and the dipole is about the centre of mass.", "tests": "Of 464 species that were searched again with twice the starts, 13 came out over 14 kJ/mol lower with outer waters, which is 2.5 powers of ten in a constant, and 13 as much higher. The largest fall was 25 kJ/mol. Of 925 searches of outer waters on ions that had several, 1 ended over 25 kJ/mol above their middle one, or the lower of two. Such a stray is left out, but wouldn't be noticed in a complex with a ligand, which nearly always has only one. In 189 reactions with no outer waters, ωB97M-V/def2-QZVPPD was 2.9 kJ/mol from the main method on average (4.2% of their free energies' mean size). In 189 reactions with no outer waters, ωB97M-V by Psi4 was 0.9 kJ/mol from the main method on average (1.3% of their free energies' mean size).", "runs": "The runs below include those on rival forms, whose warnings needn't apply to the forms that are used."}, "results": [{"model": "with 12 outer waters", "equation": "[TaO(OH)₃(H₂O)₂] + NH₃ ⇌ [TaO(NH₃)(OH)₃(H₂O)] + H₂O", "known_error": "We found too few measured constants of this sort to check it. As a rough guide, this is the check of our binding constants. Against 553 binding constants that were measured, or follow from measured constants, ωB97M-V's values with 12 outer waters were 2.5 powers of ten off on average (50% of their mean size), with a mean error of +1.8.", "scatter": "Independent searches of one solute's outer waters scatter by about 6 kJ/mol, which here is a standard deviation of about 1.4 in the value.", "log₁₀ K of exchange": {"ωB97M-V": 3.5, "PBE0-D3(BJ)": 4.2, "r²SCAN-D4": 3.3, "CCSD(T)": 3.3}, "agreement": "The 4 methods agree in sign, and span 0.9, or 26% of ωB97M-V's value. They share the structures and the model of the water, whose errors aren't in that spread."}, {"model": "with no outer waters", "equation": "[TaO(OH)₃(H₂O)₂] + NH₃ ⇌ [TaO(NH₃)(OH)₃(H₂O)] + H₂O", "known_error": "We found too few measured constants of this sort to check it. As a rough guide, this is the check of our binding constants. Against 553 binding constants that were measured, or follow from measured constants, ωB97M-V's values with no outer waters were 9.3 powers of ten off on average (185% of their mean size), with a mean error of +9.3.", "log₁₀ K of exchange": {"ωB97M-V": 4.1, "PBE0-D3(BJ)": 4.6, "r²SCAN-D4": 3.7, "LC-ωPBE-D3(BJ)": 4.9, "CCSD(T)": 3.9}, "agreement": "The 5 methods agree in sign, and span 1.2, or 29% of ωB97M-V's value. They share the structures and the model of the water, whose errors aren't in that spread.", "in_another_continuum": {"ωB97M-V in C-PCM": 4.3}}], "free_energy's_parts_kJ_per_mol": {"ωB97M-V energy in a vacuum": -72.1, "ωB97M-V SMD solvation": 37.8, "B3LYP-D4 nuclear motion, with spin and symmetry": 11.0, "total with no outer waters": -23.4, "ωB97M-V change to the model with outer waters": 3.5, "total with 12 outer waters": -19.9}, "species": [{"species": "[TaO(OH)₃(H₂O)₂]", "spin": "singlet", "coordination_number": 6, "shape": "distorted octahedral", "opposite_each_other": ["H₂O and O", "H₂O and OH", "OH and OH"], "bonds_to_the_centre": [{"donor": "O", "B3LYP-D4_lengths_Å": [1.771], "ωB97M-V_bond_orders": [1.7]}, {"donor": "OH", "B3LYP-D4_lengths_Å": [1.96, 1.98, 1.981], "ωB97M-V_bond_orders": [0.83, 0.78, 0.77]}, {"donor": "H₂O", "B3LYP-D4_lengths_Å": [2.268, 2.445], "ωB97M-V_bond_orders": [0.3, 0.19]}], "ωB97M-V_charges_e": {"Ta": 1.89, "OH, on average": -0.46, "H₂O, on average": 0.16, "O": -0.81}, "most_positive_proton": {"on": "O", "ωB97M-V_charge_e": 0.441, "B3LYP-D4_bond_length_Å": 0.971}, "ωB97M-V_levels_eV": {"highest filled": -10.552, "lowest empty": 0.612}, "ωB97M-V_dipole_D": 18.75, "ωB97M-V_SMD_solvation_energy_kJ_per_mol": -246.6, "CCSD_T1_diagnostic": 0.0189, "B3LYP-D4_zero_point_energy_kJ_per_mol": 237.2, "symmetry_number": 1, "searched": {"relaxations by the learned potential": 264, "constitutions ranked by DFT": 14, "forms that DFT began to relax": 7}, "other_forms": [{"form": "[Ta(OH)₅(H₂O)]", "spin": "singlet", "shape": "octahedral", "donors": {"OH": 5, "H₂O": 1}, "free_energy_above_it_with_no_outer_waters_kJ_per_mol": {"ωB97M-V": -6.3, "PBE0-D3(BJ)": -4.6, "r²SCAN-D4": -7.1, "LC-ωPBE-D3(BJ)": -8.1}}, {"form": "[Ta(OH)₅]", "spin": "singlet", "shape": "trigonal bipyramidal", "donors": {"OH": 5}, "free_energy_above_it_with_no_outer_waters_kJ_per_mol": {"ωB97M-V": 4.1, "PBE0-D3(BJ)": -0.4, "r²SCAN-D4": 3.8, "LC-ωPBE-D3(BJ)": -0.5}}], "forms_compared_with_outer_waters": {"about": "Each is from its own search, and as DFT left it. Their free energies are by ωB97M-V and the learned potential's vibrations, and are unsure by about 10 kJ/mol. ", "forms": [{"form": "[TaO(OH)₃(H₂O)₂]", "spin": "singlet", "shape": "octahedral", "donors": {"OH": 3, "H₂O": 2, "O": 1}, "free_energy_kJ_per_mol": 0}, {"form": "[Ta(OH)₅(H₂O)]", "spin": "singlet", "shape": "octahedral", "donors": {"OH": 5, "H₂O": 1}, "free_energy_kJ_per_mol": 1}]}, "its_clusters_with_outer_waters": [{"hydrogen_bonds_given_to_the_outer_waters": 6, "hydrogen_bonds_taken_from_them": 4, "ωB97M-V_charge_on_them_e": 0.1, "B3LYP-D4_bonds_to_the_centre_Å": {"O": [1.796], "OH": [1.96, 1.962, 2.007], "H₂O": [2.196, 2.381]}, "ωB97M-V_chemical_potential_less_that_with_no_outer_waters_kJ_per_mol": -24.8}, {"hydrogen_bonds_given_to_the_outer_waters": 7, "hydrogen_bonds_taken_from_them": 6, "ωB97M-V_charge_on_them_e": 0.1, "B3LYP-D4_bonds_to_the_centre_Å": {"O": [1.787], "OH": [1.928, 1.988, 2.009], "H₂O": [2.242, 2.423]}, "ωB97M-V_chemical_potential_less_that_with_no_outer_waters_kJ_per_mol": -14.5}]}, {"species": "NH₃", "spin": "singlet", "most_positive_proton": {"on": "N", "ωB97M-V_charge_e": 0.304, "B3LYP-D4_bond_length_Å": 1.023}, "ωB97M-V_most_negative_donor's_charge_e": -0.91, "ωB97M-V_levels_eV": {"highest filled": -10.225, "lowest empty": 1.528}, "ωB97M-V_dipole_D": 2.06, "ωB97M-V_SMD_solvation_energy_kJ_per_mol": -13.8, "CCSD_T1_diagnostic": 0.0081, "B3LYP-D4_zero_point_energy_kJ_per_mol": 88.7, "symmetry_number": 3, "searched": {"relaxations by the learned potential": 88, "constitutions ranked by DFT": 1, "forms that DFT began to relax": 1}, "its_clusters_with_outer_waters": [{"hydrogen_bonds_given_to_the_outer_waters": 0, "hydrogen_bonds_taken_from_them": 1, "ωB97M-V_charge_on_them_e": -0.11, "ωB97M-V_chemical_potential_less_that_with_no_outer_waters_kJ_per_mol": 13.4}, {"hydrogen_bonds_given_to_the_outer_waters": 0, "hydrogen_bonds_taken_from_them": 1, "ωB97M-V_charge_on_them_e": -0.12, "ωB97M-V_chemical_potential_less_that_with_no_outer_waters_kJ_per_mol": 7.4}, {"hydrogen_bonds_given_to_the_outer_waters": 1, "hydrogen_bonds_taken_from_them": 1, "ωB97M-V_charge_on_them_e": -0.1, "ωB97M-V_chemical_potential_less_that_with_no_outer_waters_kJ_per_mol": 12.0}]}, {"species": "[TaO(NH₃)(OH)₃(H₂O)]", "spin": "singlet", "coordination_number": 6, "shape": "distorted octahedral", "opposite_each_other": ["H₂O and O", "NH₃ and OH", "OH and OH"], "bonds_to_the_centre": [{"donor": "NH₃", "B3LYP-D4_lengths_Å": [2.32], "ωB97M-V_bond_orders": [0.35]}, {"donor": "O", "B3LYP-D4_lengths_Å": [1.77], "ωB97M-V_bond_orders": [1.71]}, {"donor": "OH", "B3LYP-D4_lengths_Å": [1.978, 1.987, 1.994], "ωB97M-V_bond_orders": [0.8, 0.77, 0.74]}, {"donor": "H₂O", "B3LYP-D4_lengths_Å": [2.418], "ωB97M-V_bond_orders": [0.2]}], "ωB97M-V_charges_e": {"Ta": 1.88, "NH₃": 0.23, "H₂O": 0.13, "OH, on average": -0.48, "O": -0.81}, "most_positive_proton": {"on": "O", "ωB97M-V_charge_e": 0.432, "B3LYP-D4_bond_length_Å": 0.971}, "ωB97M-V_levels_eV": {"highest filled": -10.621, "lowest empty": 0.695}, "ωB97M-V_dipole_D": 15.02, "ωB97M-V_SMD_solvation_energy_kJ_per_mol": -191.9, "CCSD_T1_diagnostic": 0.0186, "B3LYP-D4_zero_point_energy_kJ_per_mol": 271.9, "symmetry_number": 1, "searched": {"relaxations by the learned potential": 264, "constitutions ranked by DFT": 12, "forms that DFT began to relax": 7}, "other_forms": [{"form": "[Ta(NH₃)(OH)₅]", "spin": "singlet", "shape": "octahedral", "donors": {"NH₃": 1, "OH": 5}, "free_energy_above_it_with_no_outer_waters_kJ_per_mol": {"ωB97M-V": -7.3, "PBE0-D3(BJ)": -6.6, "r²SCAN-D4": -9.5, "LC-ωPBE-D3(BJ)": -9.7}}, {"form": "[TaO(NH₃)(OH)₃]", "spin": "singlet", "shape": "trigonal bipyramidal", "donors": {"NH₃": 1, "OH": 3, "O": 1}, "free_energy_above_it_with_no_outer_waters_kJ_per_mol": {"ωB97M-V": 6.1, "PBE0-D3(BJ)": 0.2, "r²SCAN-D4": 6.6, "LC-ωPBE-D3(BJ)": 2.7}}], "B3LYP-D4_harmonic_wavenumbers_cm⁻¹": "103 111 115 121 147 168 181 192 197 226 240 247 262 277 296 332 357 492 525 532 585 595 630 637 653 765 887 1227 1578 1584 1586 3447 3553 3561 3757 3806 3813 3833 3836", "B3LYP-D4_atoms_Å": "Ta 0.000 0.000 0.000; N 1.105 -1.842 0.877; H 0.471 -2.444 1.411; H 1.523 -2.431 0.151; H 1.858 -1.574 1.517; O -1.866 -1.001 1.167; O -1.307 1.376 -0.555; O 1.459 0.659 -0.754; O -0.547 -1.363 -1.339; O 0.174 0.609 1.891; H -2.183 -1.886 0.923; H -1.837 -0.985 2.137; H -2.235 1.272 -0.293; H -1.082 -2.144 -1.137; H 0.974 1.111 2.104", "forms_compared_with_outer_waters": {"about": "Each is from its own search, and as DFT left it. Their free energies are by ωB97M-V and the learned potential's vibrations, and are unsure by about 10 kJ/mol. ", "forms": [{"form": "[TaO(NH₃)(OH)₃(H₂O)]", "spin": "singlet", "shape": "octahedral", "donors": {"NH₃": 1, "H₂O": 1, "OH": 3, "O": 1}, "free_energy_kJ_per_mol": 0}, {"form": "[Ta(NH₃)(OH)₅]", "spin": "singlet", "shape": "octahedral", "donors": {"NH₃": 1, "OH": 5}, "free_energy_kJ_per_mol": 11}]}, "its_clusters_with_outer_waters": [{"hydrogen_bonds_given_to_the_outer_waters": 5, "hydrogen_bonds_taken_from_them": 5, "ωB97M-V_charge_on_them_e": 0.0, "B3LYP-D4_bonds_to_the_centre_Å": {"NH₃": [2.326], "O": [1.802], "OH": [1.929, 1.99, 2.008], "H₂O": [2.307]}, "ωB97M-V_chemical_potential_less_that_with_no_outer_waters_kJ_per_mol": -14.3}], "the_first_cluster's_B3LYP-D4_atoms_Å": "Ta 0.000 0.000 0.000; N 1.449 -1.766 0.442; H 0.983 -2.518 0.955; H 1.823 -2.179 -0.415; H 2.250 -1.474 1.008; O -1.388 -1.416 1.178; O -1.459 1.250 -0.179; O 1.320 0.870 -0.864; O -0.559 -1.235 -1.481; O 0.457 0.460 1.881; H -2.168 -1.919 0.802; H -1.594 -1.166 2.101; H -2.411 1.131 0.088; H -0.908 -2.147 -1.383; H 1.397 0.557 2.165; O -3.331 -2.853 0.116; H -2.719 -3.353 -0.466; H -3.817 -2.243 -0.488; O 1.267 -4.569 -1.780; H 1.742 -4.567 -0.935; H 1.503 -3.707 -2.213; O -4.053 0.962 0.462; H -4.114 0.551 1.356; H -4.330 0.269 -0.177; O -1.420 -0.097 3.681; H -1.054 -0.606 4.420; H -0.642 0.183 3.122; O 3.268 2.360 0.301; H 2.554 1.859 -0.172; H 4.058 2.248 -0.249; O -1.381 -3.937 -1.562; H -1.718 -4.098 -2.456; H -0.442 -4.255 -1.580; O 3.456 -0.337 -2.061; H 4.010 -0.692 -1.350; H 2.717 0.133 -1.597; O -2.484 -0.293 -3.147; H -2.421 -0.813 -3.962; H -1.730 -0.607 -2.580; O 3.101 0.834 2.560; H 3.625 0.027 2.447; H 3.294 1.381 1.757; O 1.570 -2.158 -3.016; H 2.330 -1.596 -2.739; H 0.801 -1.751 -2.552; O -4.521 -0.961 -1.489; H -3.844 -0.726 -2.178; H -5.358 -1.087 -1.961; O -4.117 -0.053 3.041; H -3.170 -0.084 3.308; H -4.410 -0.976 3.063"}], "run_times": ["a search by a learned potential (OrbMol-v2, with a cheap continuum), with single points by B3LYP-D4 in C-PCM water in PySCF, 4 runs (3 to 18 atoms): 18 to 139 s each on 8 vCPUs (AMD EPYC, Intel Xeon).", "relaxation of the likeliest forms by B3LYP-D4 in C-PCM water, in PySCF, 3 runs (14 to 18 atoms): 47 to 387 s each on 8 vCPUs (AMD EPYC).", "a search by a learned potential (OrbMol-v2, with a cheap continuum), with single points and forces by B3LYP-D4 in C-PCM water in PySCF, 2 runs (18 to 20 atoms): 181 to 198 s each on 8 vCPUs (AMD EPYC).", "relaxation of the likeliest forms by B3LYP-D4 in C-PCM water, in PySCF, 3 runs (3 to 11 atoms): 17 to 43 s each on 4 vCPUs (AMD EPYC, Intel Xeon).", "vibrations by B3LYP-D4 in C-PCM water, in PySCF, 4 runs (3 to 12 atoms): 5 to 262 s each on 4 vCPUs (AMD EPYC, Intel Xeon).", "def2-TZVPD single points in PySCF, in four functionals in SMD water, and in ωB97M-V also in C-PCM and a vacuum, 12 runs (3 to 15 atoms): 11 to 288 s each on 4 vCPUs (AMD EPYC).", "vibrations by B3LYP-D4 in C-PCM water, in PySCF, 4 runs (14 to 15 atoms): 143 to 284 s each on 16 vCPUs (AMD EPYC, Intel Xeon).", "a search for forms with more bound waters by a learned potential (OrbMol-v2, with a cheap continuum), with single points by B3LYP-D4 in C-PCM water in PySCF, 2 runs (17 to 18 atoms): 37 to 41 s each on 8 vCPUs (AMD EPYC, Intel Xeon).", "a search of outer waters by a learned potential (OrbMol-v2, with a cheap continuum), 9 runs (40 to 51 atoms): 514 to 1,056 s each on 32 vCPUs (AMD EPYC, Intel Xeon).", "relaxation with outer waters by B3LYP-D4 in C-PCM water, in PySCF, 15 runs (40 to 51 atoms): 252 to 1,073 s each on 16 vCPUs (AMD EPYC, Intel Xeon).", "a search of outer waters by a learned potential (OrbMol-v2, with a cheap continuum), with a closed-shell stand-in for the centre, 6 runs (50 to 51 atoms): 758 to 1,434 s each on 32 vCPUs (AMD EPYC, Intel Xeon).", "def2-TZVPD single points in PySCF, in three functionals in SMD water, 6 runs (50 to 51 atoms): 920 to 1,261 s each on 16 vCPUs (AMD EPYC, Intel Xeon).", "vibrations with outer waters by B3LYP-D4 in C-PCM water, in PySCF, 9 runs (40 to 51 atoms): 763 to 2,136 s each on 32 vCPUs (AMD EPYC, Intel Xeon).", "def2-TZVPD single points in PySCF, in three functionals in SMD water, 3 runs (40 atoms): 663 to 699 s each on 8 vCPUs (AMD EPYC)."]}